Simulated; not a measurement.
{"formula": "Nb3Ge", "space_group": "Pm-3n", "property": "relaxed structure and ground state", "method": {"name": "rVV10", "program": "VASP 6.6.1", "in_general": "The crystal is relaxed with density functional theory in VASP, a plane-wave PAW code, using rVV10, a nonlocal van der Waals functional, with spin. DFT starts from a learned potential's guess (PET-MAD or PET-OMat) where that lies near the starting structure, and from the starting structure too where the guess goes far. A few collinear magnetic orders are tried wherever a moment survives, and the relaxation keeps the starting symmetry unless such an order lowers it. All this is at 0 K, for perfectly ordered crystals, without zero-point energy, spin–orbit coupling or a Hubbard U. VASP gives the energies, forces and stresses, and our own optimiser moves the atoms and the cell, with the stress corrected for the finite cutoff."}, "values": {"volume_Å3_per_atom": 17.56, "density_g_per_cm3": 8.3, "formation_energy_eV_per_atom": -0.227, "band_gap_eV": 0.0, "magnetic_order": "none"}, "structure": {"cell": {"a": 5.199}, "sites": [["Nb", "6c", 0.25, 0, 0.5], ["Ge", "2a", 0, 0, 0]], "relaxed_in": "rVV10", "starting_structure": "a calculated one from the Materials Project", "before_relaxation": {"space_group": "Pm-3n", "cell": {"a": 5.172}, "sites": [["Nb", "6c", 0.25, 0, 0.5], ["Ge", "2a", 0, 0, 0]]}}, "notes_on_the_results": {"notes": ["Relaxed Nb₃Ge: space group Pm-3n, 8 atoms in the primitive cell, 17.56 Å³ per atom, 8.30 g/cm³", "Neighbours: Nb has 10 Nb (2 at 2.60 and 8 at 3.18 Å) and 4 Ge at 2.91 Å. Ge has 12 Nb at 2.91 Å [icosahedron].", "Formation energy: −0.227 eV per atom, from bcc Nb (space group Im-3m) and Ge (space group Fd-3m).", "Magnetism: no moments. No lower state came from starting with parallel or opposed spins.", "Band gap (rVV10): none, so it is a metal. The density of states at the Fermi level, averaged over about 0.1 eV, is 1.80 per eV per atom."]}, "run_times": {"this_calculation": ["VASP, rVV10 single point, 6 runs (8 atoms): from 34 s (32 k-points, spin-polarised, light settings) to 2.1 min (256 k-points, spin-polarised, light settings) on 16 vCPUs, summing to 7.2 min.", "VASP, rVV10 single point, 3 runs (16 atoms, 128 k-points, spin-polarised, light settings): 2.6 to 7.7 min each on 32 vCPUs, summing to 15 min.", "The learned potential PET-OMat, finite-difference Hessian to precondition DFT's relaxation (8 atoms): 10 s on 4 vCPUs (AMD EPYC).", "VASP, rVV10 relaxation (8 atoms, 128 k-points, 3 steps): 1.9 min on 16 vCPUs (AMD EPYC).", "VASP, rVV10 single point with band energies (8 atoms, 500 k-points, bands at 48 k-points): 5.6 min on 16 vCPUs (Intel Xeon).", "Together these used 12 vCPU-hours."]}}